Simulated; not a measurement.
{"formula": "MgNiIr", "space_group": "Imma", "property": "Bader charges", "method": {"name": "r²SCAN, with Bader's analysis of the density", "program": "our DFT code", "known_error": "In our tests on over 100 crystals, our DFT code's and VASP's mean charges of an element differed by 0.01 e in the median, and by about 0.3 e at most, in perchlorates, where our DFT code's match a calculation with all the electrons."}, "notes": ["A Bader charge is not an oxidation state: in a salt it's usually smaller, and in an alloy it also counts how the atoms share the space.", "Our own script averages the atoms' charges, and gives any maximum of the density on a bond between two like atoms of a non-metal or metalloid to those atoms.", "Electrons between the atoms, as in an electride, count as an atom's unless the density has a maximum there.", "The values leave out spin–orbit coupling."], "caution": "The crystal's structure or ground state is in some doubt; see the notes after the results.", "structure": {"cell": {"a": 4.794, "b": 5.112, "c": 7.076}, "sites": [["Mg", "4e", 0, 0.25, 0.6261], ["Ni", "4c", 0.25, 0.25, 0.25], ["Ir", "4a", 0, 0, 0]], "relaxed_in": "r²SCAN", "starting_structure": "a calculated one from the Alexandria database"}, "values": {"mean_charges_e": {"Mg": 1.64, "Ni": -0.26, "Ir": -1.38}, "mean_basin_volumes_Å3": {"Mg": 5.6, "Ni": 14.0, "Ir": 23.8}}, "ground_state": {"method": "r²SCAN", "program": "our DFT code", "energy_above_hull_meV_per_atom": 15, "magnetic_order": "ferromagnetic", "kind_of_order_is_decided_in_this_method": false}, "notes_on_the_results": {"notes": ["The remaining notes are on the crystal's structure and ground state.", "The magnetic order is undecided, since the lowest states are too close to rank with confidence. DFT often gives a metal weak moments that the real one lacks, so this one's may not be real."]}, "run_times": {"this_property": ["Our DFT code, r²SCAN single point with Bader charges (6 atoms, 1,152 k-points, spin-polarised): 49 s on 16 vCPUs (AMD EPYC)."]}}